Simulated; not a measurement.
{"formula": "ScFe6Ga6", "space_group": "Immm", "property": "magnetocrystalline anisotropy and orbital moments", "method": {"name": "r²SCAN with spin–orbit coupling, in the projected form, by second variation, summed by tetrahedra, without the spins' canting", "program": "dft", "known_error": "On 20 ferromagnetic metals in our tests, given their measured structures and orders, it had the measured easy direction for 16 and the anisotropy constant within a factor of two for 10, but another order can reverse its sign. r²SCAN has no unique form for spins that can tilt. On 60 random magnets with small cells, in the DFT code but with smearing, older PAW data and coarser k-meshes, the spin–orbit part in its multicollinear form, which we trust less, differed from the projected form's by a median of 21%, and had the other sign for 6."}, "notes": ["The anisotropy field is 2K/M, the magnetic hardness is √(K/μ₀M²), and the bound on the energy product is for a coercivity as large as that field.", "The anisotropy is for 0 K, and includes the dipolar energy. We haven't tested the orbital moments against measurements.", "An element's sites are numbered as they come in the structure.", "The remaining notes are on the crystal's structure and ground state.", "r²SCAN can give a metal moments that are too large, or that the real one lacks, and can choose the wrong order."], "values": {"anisotropy_constant_MJ_per_m3": 0.15, "anisotropy_energy_meV_per_magnetic_atom": 0.028, "easy_axis": "a", "hard_axis": "b", "direction_is_clear_of_the_k_point_error": true, "anisotropy_field_T": 0.45, "magnetic_hardness_parameter": 0.52, "bound_on_the_energy_product_kJ_per_m3": 139, "spin_magnetisation_T": 0.84, "orbital_moments_μB": {"spins along a": {"Sc": -0.014, "Fe1": 0.061, "Fe2": 0.06, "Ga2": -0.002, "Ga3": -0.002}, "spins along c": {"Sc": -0.016, "Fe1": 0.057, "Fe2": 0.058, "Ga2": -0.003, "Ga3": -0.002}}}, "structure": {"cell": {"a": 4.974, "b": 8.453, "c": 8.561}, "sites": [["Sc", "2a", 0, 0, 0], ["Fe", "4h", 0, 0.2571, 0.5], ["Fe", "8k", 0.25, 0.25, 0.25], ["Ga", "4g", 0, 0.3278, 0], ["Ga", "4i", 0, 0, 0.3416], ["Ga", "4j", 0.5, 0, 0.1791]], "relaxed_in": "r²SCAN", "starting_structure": "a measured one from the Crystallography Open Database"}, "ground_state": {"method": "r²SCAN", "program": "dft", "energy_above_hull_meV_per_atom": 0, "magnetic_order": "ferromagnetic"}, "notes_on_the_results": {"notes": ["Spin–orbit coupling is added to the collinear state by second variation. In r²SCAN the spin moments within atomic spheres are Sc −0.24, Fe1 2.41, Fe2 2.39, Ga1 −0.06, Ga2 −0.08, Ga3 −0.08 μB.", "The easiest direction is a. Spins along c cost 0.0281 meV per magnetic atom more, and along b, the hardest, 0.0711. The barrier between the first two is K = 0.150 MJ/m³, to within about 0.022 from the k-points and how they are summed.", "In meV per magnetic atom, the energy along c less that along a is made of +0.0203 from spin–orbit coupling in second variation with smearing, +0.0084 from removing the smearing and −0.0006 from the dipolar fields between the atoms (without a sample's shape). Half the change in each element's spin–orbit energy is Sc −0.0002, Fe +0.0236, Ga −0.0032. That splits what two elements cause together equally between them, and would add up to the first part if second order were exact.", "Orbital moments are means over a site's atoms, projected on orthogonalised (Löwdin) atomic orbitals, in second variation, and positive where parallel to the atom's spin.", "The dipolar part is summed over the spin density of the run without spin–orbit coupling. It leaves out each atom's field on itself, taking an atom to be all the points that lie nearest to it.", "In its projected form, r²SCAN sees the spin density only along the direction that is being tested, so a tilt of the spins away from that direction has no exchange field. Symmetry lets the spins cant when they lie along some of these directions. The projected form leaves out the energy of that canting, which can exceed the whole anisotropy, and reverse its sign.", "The finest k-mesh has 2,592 points. The directions' energies are summed on it by tetrahedra, which have no smearing but converge more slowly with the k-mesh. The density, the spin and orbital moments and the elements' shares have a Gaussian smearing of 0.1 eV. The PAW data and the cutoff, of 561 eV, are the defaults of the DFT code."]}, "run_times": {"this_property": ["r²SCAN single point (13 atoms, 324 k-points, spin-polarised): 50 s on 8 vCPUs (Intel Xeon).", "NumPy and SciPy, dipolar sum over the spin density: 8 s on 8 vCPUs (Intel Xeon).", "r²SCAN single point with force-theorem magnetic anisotropy, continued from the converged state (13 atoms, 324 k-points, 2,592-point k-mesh for the non-self-consistent bands, spin-polarised): 8.2 min on 8 vCPUs (Intel Xeon).", "Together these used 74 vCPU-minutes."]}}